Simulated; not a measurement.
{"material": "amorphous HfO₂", "defect": "O vacancy", "method": "These results are calculated by density functional theory, in the hybrid HSE06 unless a key names another functional. The film is modelled by 6 periodic cells, with no surface, which were chosen from 12 for a low energy and a wide gap. First the learned potential PET-MAD-S 1.6 quenched them from the melt at about 70 K/ps, with springs to keep hot anions from pairing. r²SCAN then aged each by keeping whichever of over 100 local disturbances lowered it, and r²SCAN+rVV10 relaxed it to zero stress. Plain r²SCAN then relaxed its atoms once more. Each site is a random O atom of a cell. The film only relaxes about the defect, and isn't melted or annealed with it. The search can move the defect by a bond or more, and to another place at each charge. Our plane-wave PAW DFT code relaxed each charge at fixed volume and spin, first in r²SCAN (500 eV) from distorted starts and from the neighbouring charges' structures, and then in HSE06 (450 eV) from the best of those, at Γ. Spin–orbit coupling and zero-point motion are left out. Charged cells have Kumagai and Oba's correction, and vertical levels that of Gake et al., both in our own code, with the film's dielectric constants from perturbation theory in r²SCAN, at Γ in one to three of its cells.", "known_error": "In our tests, mostly on vacancies, H and main-group guests in oxides and nitrides, a site's thermodynamic level in HSE06 moved by 0.05 eV in VASP at the same structures (root mean square), by 0.2 in a cell four times as large, and by 0.2 with 60% more starts, which moved a mean of six sites by 0.1. Most hardly moved, and a few by 1 eV or more. Those starts moved HSE06's vertical levels by 0.4 eV, and formation energies in both HSE06 and r²SCAN by 0.2, apart from two sites in Si₃N₄. Where we compared them, HSE06's gaps of such cells lay from about 1.5 eV under measured ones (SiO₂ and AlN) to about 1 over (Nb₂O₅), so whether a level near an edge is in a real film's gap isn't settled.", "check_against_measurements": "In HSE06, eleven vertical levels in amorphous oxides were 0.9 eV from measured absorption, photoemission and detrapping energies (root mean square), which misses our bar of 0.6, though an absorption also has the attraction that these leave out. The error in a change was 1.2 eV, against 2.1 for predicting none. HSE06's thermodynamic levels in two silicate glasses failed against redox potentials in melts: under 80% of pairs were in order, and changes were worse than predicting none. A melt compensates each charge and these cells don't, and the errors follow the defect's charge, by about 1 eV for each unit.", "definitions": "A level is the Fermi level at which two relaxed charges are equal in energy, whatever barrier lies between them. A vertical level keeps the atoms of its first charge, and has no attraction between electron and hole. Each method's edges are its own highest filled and lowest empty levels of the same cell with nothing added. They can be tail states, and they and the film's own traps can lie on the miscoordinated atoms that a fast quench leaves. U is the level at which a charge gains an electron less that at which it loses one. It is given only at sites where every carrier is on or beside the defect, so its mean needn't be the difference of the mean levels. A carrier counts as spread if under about half of it lies in a sphere of 15 atoms' volume. So small a cell can't hold a shallow, hydrogen-like state. A state with no unpaired electron is spin-restricted. Each method has its own state of each charge, which is the lowest that it found, except that one with a spread carrier has to be 0.7 eV lower to count, and one with a carrier trapped elsewhere 0.5 eV. Charges that weren't tried can be lower, as the film itself can trap further carriers. A bond is any contact within 0.45 Å of the covalent radii's sum that no third atom bridges at over 80°. Formation energies have the Fermi level at the method's own valence edge, and exchange atoms with O₂ molecules. They leave out what the glass itself gained, where undoing the defect shows a gain. That as first relaxed is of the vacancy where it was made, with no search. An atom's spin or share is that in its Voronoi cell.", "charges_tried": ["+2", "+1", "0", "−1", "−2"], "site": "6 of 12", "place_angstrom": [7.32, 2.83, 6.29], "bonds_of_the_O_that_was_there_in_r2scan": "Hf at 2.03, Hf at 2.15, Hf at 2.18 Å", "the_host_cells_atoms_by_number_of_bonds_in_r2scan": {"Hf": {"5": 1, "6": 12, "7": 19, "8": 4}, "O": {"2": 3, "3": 42, "4": 25, "5": 2}}, "structure_before_relaxing_made_from_the_r2scan_host": {"lattice_angstrom": [[11.318, 0.218, -0.187], [0.216, 10.967, -0.018], [-0.187, -0.018, 10.689]], "positions_angstrom": {"Hf1": [10.1, 7.27, 6.88], "Hf2": [10.08, 7.34, -0.16], "Hf3": [4.22, 4.71, 1.27], "Hf4": [3.18, 8.56, 7.41], "Hf5": [4.3, 5.72, 5.97], "Hf6": [0.74, 1.91, 9.26], "Hf7": [3.31, 7.65, 10.53], "Hf8": [9.92, 6.94, 3.65], "Hf9": [4.31, 1.42, 3.61], "Hf10": [8.03, 4.73, 6.18], "Hf11": [7.99, 10.23, 10.1], "Hf12": [1.18, 5.61, 9.34], "Hf13": [7.8, 1.91, 4.42], "Hf14": [5.63, 3.45, 8.88], "Hf15": [8.94, 9.8, 5.06], "Hf16": [10.22, 3.78, 3.94], "Hf17": [-0.33, 9.79, 8.67], "Hf18": [8.78, 4.35, 9.51], "Hf19": [6.71, 10.39, 2.45], "Hf20": [6.57, 7.14, 8.35], "Hf21": [2.04, 3.28, 3.38], "Hf22": [1.45, 6.5, 2.17], "Hf23": [1.15, 5.49, 5.66], "Hf24": [7.9, 4.55, 2.11], "Hf25": [3.75, 8.6, 3.21], "Hf26": [6.62, 7.55, 4.53], "Hf27": [10.22, 2.08, 1.03], "Hf28": [1.9, 0.21, 1.03], "Hf29": [3.78, 1.9, 6.77], "Hf30": [4.54, -0.04, 9.56], "Hf31": [0.54, 1.5, 5.99], "Hf32": [6.94, 7.34, 1.05], "Hf33": [6.18, 10.42, 6.59], "Hf34": [1.08, 9.06, 5.13], "Hf35": [10.05, 9.96, 1.89], "Hf36": [8.76, 1.84, 7.6], "O37": [9.69, 5.17, 2.56], "O38": [3.11, 9.21, 5.15], "O39": [9.78, 5.43, 5.28], "O40": [1.72, 8.12, 3.36], "O41": [7.88, 0.41, 6.14], "O42": [3.01, 9.28, 1.21], "O43": [3.91, 9.16, 9.28], "O44": [-0.02, 0.03, 1.91], "O45": [1.46, 3.71, 9.03], "O46": [4.67, 6.93, 7.61], "O47": [5.22, 1.12, 5.49], "O48": [6.82, 5.11, 8.75], "O49": [8.09, 9.11, 1.48], "O50": [5.84, 8.35, 2.53], "O51": [0.67, 3.43, 5.29], "O52": [7.43, 2.56, 8.99], "O53": [6.85, 9.63, 4.55], "O54": [2.89, 4.73, 4.82], "O55": [10.83, 1.2, 7.48], "O56": [6.56, 8.44, 6.69], "O57": [8.64, 3.49, 0.59], "O58": [6.64, 10.46, 8.54], "O59": [4.18, 3.32, 2.84], "O60": [8.41, 6.46, 7.53], "O61": [6.31, 1.42, 3.07], "O62": [10.65, 7.96, 8.67], "O63": [4.65, 7.15, 4.48], "O64": [10.56, 7.67, 1.81], "O65": [8.84, 0.55, 0.82], "O66": [4.28, 10.51, 7.26], "O67": [7.81, 4.04, 4.18], "O68": [8.43, 6.07, 0.42], "O69": [6.09, 5.48, 1.71], "O70": [6.28, 10.68, 0.41], "O71": [13.85, 1.58, 2.38], "O72": [8.97, 2.56, 2.78], "O73": [8.68, 7.77, 5.19], "O74": [9.27, 3.87, 7.57], "O75": [4.69, 10.48, 3.01], "O76": [0.48, 5.53, 3.71], "O77": [0.31, 5.68, 7.47], "O78": [3.1, 5.57, 10.33], "O79": [8.67, 10.98, 3.39], "O80": [-0.68, 5.29, -0.74], "O81": [1.95, 1.55, 7.47], "O82": [4.43, 3.86, 7.11], "O83": [10.03, 2.55, 9.59], "O84": [2.17, 4.61, 1.87], "O85": [4.95, 3.51, 10.67], "O86": [4.87, 1.65, 8.45], "O87": [10.4, 9.15, 3.78], "O88": [9.76, 2.22, 5.3], "O89": [2.78, 1.97, 4.98], "O90": [3.51, 6.84, 1.9], "O91": [2.57, 6.8, 6.28], "O92": [0.65, 10.94, 4.84], "O93": [10.21, 9.42, -0.15], "O94": [1.0, 6.91, 0.3], "O95": [5.38, 7.29, 10.3], "O96": [8.98, 0.03, 8.69], "O97": [11.37, 7.46, 5.24], "O98": [12.01, 2.19, 11.05], "O99": [2.2, 7.41, 8.86], "O100": [10.13, 9.39, 6.61], "O101": [0.15, 2.76, 2.81], "O102": [7.8, 8.15, 9.74], "O103": [3.03, 0.9, 10.38], "O104": [7.86, 6.76, 3.06], "O105": [1.33, 9.34, 7.2], "O106": [0.72, -0.22, 9.83], "O107": [6.39, 5.84, 5.77]}}, "gap_in_hse06_ev": 5.61, "gap_in_r2scan_ev": 4.49, "levels": [{"charges": "+2/+1", "above_valence_edge_in_hse06_ev": 4.85, "below_conduction_edge_in_hse06_ev": 0.76, "above_valence_edge_in_r2scan_ev": 4.03}, {"charges": "+1/0", "above_valence_edge_in_hse06_ev": 4.25, "below_conduction_edge_in_hse06_ev": 1.37, "above_valence_edge_in_r2scan_ev": 3.48, "notes_on_hse06": ["Here neither charge is the lowest anywhere in the gap."]}, {"charges": "0/−1", "above_valence_edge_in_hse06_ev": 4.54, "below_conduction_edge_in_hse06_ev": 1.07, "above_valence_edge_in_r2scan_ev": 3.7}, {"charges": "−1/−2", "above_valence_edge_in_hse06_ev": 4.9, "below_conduction_edge_in_hse06_ev": 0.71, "above_valence_edge_in_r2scan_ev": 4.09}, {"charges": "+2/0", "above_valence_edge_in_hse06_ev": 4.55, "below_conduction_edge_in_hse06_ev": 1.06, "above_valence_edge_in_r2scan_ev": 3.75}, {"charges": "+2/−1", "above_valence_edge_in_hse06_ev": 4.55, "below_conduction_edge_in_hse06_ev": 1.06, "above_valence_edge_in_r2scan_ev": 3.74}], "vertical_levels": [{"from_charge": "+1", "to_charge": "+2", "above_valence_edge_in_hse06_ev": 3.32, "below_conduction_edge_in_hse06_ev": 2.3}, {"from_charge": "0", "to_charge": "+1", "above_valence_edge_in_hse06_ev": 2.38, "below_conduction_edge_in_hse06_ev": 3.23}, {"from_charge": "0", "to_charge": "−1", "above_valence_edge_in_hse06_ev": 5.34, "below_conduction_edge_in_hse06_ev": 0.27}, {"from_charge": "−1", "to_charge": "0", "above_valence_edge_in_hse06_ev": 3.68, "below_conduction_edge_in_hse06_ev": 1.93}, {"from_charge": "−1", "to_charge": "−2", "above_valence_edge_in_hse06_ev": 5.63, "below_conduction_edge_in_hse06_ev": -0.02, "notes_on_hse06": ["Here it lies within the conduction band."]}, {"from_charge": "−2", "to_charge": "−1", "above_valence_edge_in_hse06_ev": 4.19, "below_conduction_edge_in_hse06_ev": 1.42}], "u_by_charge_in_hse06_ev": {"+1": -0.61, "0": 0.3, "−1": 0.36}, "neutral_formation_energy_as_first_relaxed_in_hse06_ev": 5.9, "neutral_formation_energy_as_first_relaxed_in_r2scan_ev": 6.13, "gained_by_the_glass_itself_in_hse06_ev": 0.12, "gained_by_the_glass_itself_in_r2scan_ev": 0.16, "states_in_hse06": [{"charge": "+2", "unpaired_electrons": 0, "lowest_of_the_charges_tried_at_fermi_levels": "below 4.55 eV", "formation_energy_in_hse06_ev": -3.39, "formation_energy_in_r2scan_ev": -1.54, "correction_included_in_hse06_ev": 0.16, "O_atoms_that_moved_over_1.2_angstrom_and_may_have_moved_the_defect": 2, "unpaired_electrons_tried_in_either_method": [0], "starts": {"HSE06": 1, "r²SCAN": 8}, "largest_force_ev_per_angstrom": 0.036, "relaxed_positions_of_atoms_that_moved_over_0.15_angstrom": {"Hf5": [4.4, 5.77, 6.14], "Hf6": [1.05, 1.87, 9.26], "Hf9": [4.11, 1.47, 3.59], "Hf10": [7.98, 4.84, 6.58], "Hf13": [7.38, 1.82, 4.67], "Hf14": [5.85, 3.34, 8.97], "Hf16": [10.08, 3.65, 4.23], "Hf18": [8.97, 4.25, 9.62], "Hf21": [1.65, 3.13, 2.41], "Hf23": [1.31, 5.25, 5.7], "Hf24": [7.94, 4.74, 2.07], "Hf27": [10.3, 1.96, 0.87], "Hf28": [1.9, 0.02, 0.97], "Hf29": [3.83, 2.43, 6.67], "Hf31": [0.86, 1.38, 5.97], "Hf36": [8.95, 1.83, 7.55], "O37": [9.78, 5.13, 2.78], "O39": [9.53, 5.39, 5.34], "O43": [3.74, 9.23, 9.31], "O45": [1.61, 3.71, 9.02], "O47": [5.29, 1.41, 5.47], "O48": [7.06, 5.06, 8.68], "O51": [0.42, 3.31, 5.59], "O52": [7.66, 2.47, 9.07], "O54": [3.07, 4.24, 5.74], "O55": [11.02, 1.22, 7.48], "O57": [8.84, 3.45, 0.81], "O59": [3.75, 3.37, 2.69], "O60": [8.48, 6.63, 7.61], "O61": [6.12, 1.46, 3.04], "O64": [10.63, 7.48, 1.84], "O66": [4.31, 10.34, 7.25], "O67": [7.31, 2.96, 6.41], "O71": [13.75, 1.4, 2.32], "O72": [7.97, 3.51, 3.7], "O74": [9.41, 3.87, 7.67], "O76": [1.11, 5.01, 3.63], "O78": [3.3, 5.62, 10.19], "O79": [8.57, 11.12, 3.44], "O81": [2.19, 1.61, 7.52], "O82": [4.86, 4.1, 7.37], "O83": [10.24, 2.53, 9.62], "O84": [1.96, 4.65, 1.2], "O85": [5.08, 3.48, 10.73], "O88": [9.48, 2.06, 5.33], "O89": [2.71, 1.73, 5.05], "O94": [1.13, 7.05, 0.26], "O97": [11.38, 7.21, 5.06], "O98": [12.15, 2.35, 11.19], "O100": [10.28, 9.35, 6.46], "O101": [-0.32, 2.55, 2.86], "O103": [2.88, 0.93, 10.24]}}, {"charge": "+1", "unpaired_electrons": 1, "carriers": "on or beside the defect", "formation_energy_in_hse06_ev": 1.47, "formation_energy_in_r2scan_ev": 2.49, "correction_included_in_hse06_ev": 0.02, "O_atoms_that_moved_over_1.2_angstrom_and_may_have_moved_the_defect": 2, "atoms_with_most_spin": [{"atom": "Hf10", "spin": 0.38, "from_where_the_vacancy_was_made_angstrom": 2.1, "bonds": "O at 2.03, O at 2.03, O at 2.04, O at 2.11, O at 2.18, O at 2.67 Å"}, {"atom": "Hf16", "spin": 0.25, "from_where_the_vacancy_was_made_angstrom": 3.4, "bonds": "O at 2.04, O at 2.07, O at 2.08, O at 2.11, O at 2.12, O at 2.22 Å"}], "other_minima": [{"uncorrected_energy_over_this_in_hse06_ev": -0.19, "unpaired_electrons": 1, "carriers": "some trapped elsewhere in the film"}], "unpaired_electrons_tried_in_either_method": [1], "starts": {"HSE06": 2, "r²SCAN": 21}, "largest_force_ev_per_angstrom": 0.014, "relaxed_positions_of_atoms_that_moved_over_0.15_angstrom": {"Hf5": [4.42, 5.75, 6.13], "Hf6": [1.03, 1.87, 9.26], "Hf9": [4.08, 1.47, 3.6], "Hf10": [8.06, 4.77, 6.41], "Hf13": [7.37, 1.82, 4.66], "Hf14": [5.85, 3.34, 8.98], "Hf16": [9.99, 3.7, 4.32], "Hf17": [-0.27, 9.82, 8.53], "Hf18": [8.95, 4.28, 9.55], "Hf19": [6.55, 10.46, 2.43], "Hf21": [1.61, 3.12, 2.43], "Hf23": [1.3, 5.26, 5.7], "Hf24": [7.95, 4.75, 2.04], "Hf27": [10.28, 2.01, 0.87], "Hf28": [1.87, 0.01, 0.97], "Hf29": [3.8, 2.43, 6.67], "Hf31": [0.81, 1.39, 5.95], "Hf35": [9.93, 10.08, 1.91], "Hf36": [8.92, 1.8, 7.52], "O37": [9.75, 5.13, 2.83], "O41": [7.79, 0.36, 6.26], "O43": [3.74, 9.22, 9.31], "O45": [1.61, 3.7, 9.01], "O47": [5.25, 1.4, 5.48], "O48": [7.03, 5.07, 8.85], "O51": [0.4, 3.32, 5.6], "O52": [7.65, 2.46, 9.05], "O54": [3.05, 4.24, 5.75], "O55": [11.0, 1.2, 7.47], "O57": [8.83, 3.5, 0.74], "O59": [3.73, 3.37, 2.71], "O61": [6.08, 1.44, 3.04], "O64": [10.69, 7.4, 1.85], "O66": [4.3, 10.33, 7.26], "O67": [7.28, 2.9, 6.4], "O71": [13.73, 1.4, 2.32], "O72": [7.92, 3.43, 3.57], "O75": [4.58, 10.48, 3.12], "O76": [1.12, 5.04, 3.63], "O78": [3.29, 5.61, 10.19], "O79": [8.54, 11.11, 3.41], "O81": [2.15, 1.6, 7.5], "O82": [4.87, 4.1, 7.36], "O83": [10.24, 2.54, 9.6], "O84": [1.95, 4.64, 1.21], "O88": [9.49, 1.94, 5.3], "O89": [2.68, 1.74, 5.04], "O93": [10.11, 9.41, 0.0], "O94": [1.14, 7.05, 0.24], "O97": [11.42, 7.28, 5.06], "O98": [12.14, 2.36, 11.19], "O100": [10.28, 9.37, 6.45], "O101": [-0.36, 2.58, 2.86], "O103": [2.85, 0.92, 10.24], "O107": [6.48, 5.8, 5.63]}}, {"charge": "0", "unpaired_electrons": 0, "carriers": "on or beside the defect", "formation_energy_in_hse06_ev": 5.71, "formation_energy_in_r2scan_ev": 5.97, "O_atoms_that_moved_over_1.2_angstrom_and_may_have_moved_the_defect": 1, "other_minima": [{"uncorrected_energy_over_this_in_hse06_ev": 0.3, "unpaired_electrons": 0}], "unpaired_electrons_tried_in_either_method": [0, 2], "starts": {"HSE06": 2, "r²SCAN": 26}, "largest_force_ev_per_angstrom": 0.038, "relaxed_positions_of_atoms_that_moved_over_0.15_angstrom": {"Hf2": [10.25, 7.35, -0.11], "Hf5": [4.39, 5.77, 6.15], "Hf6": [0.94, 1.85, 9.25], "Hf9": [4.11, 1.46, 3.67], "Hf12": [1.31, 5.55, 9.39], "Hf14": [5.8, 3.37, 8.99], "Hf16": [10.17, 3.71, 4.14], "Hf18": [8.94, 4.35, 9.36], "Hf19": [6.57, 10.46, 2.45], "Hf21": [1.74, 3.05, 2.37], "Hf23": [1.27, 5.27, 5.72], "Hf24": [8.02, 4.66, 2.06], "Hf28": [1.82, 0.0, 0.94], "Hf29": [3.69, 2.44, 6.68], "Hf30": [4.43, 0.02, 9.43], "Hf31": [0.7, 1.4, 5.91], "Hf35": [9.93, 10.07, 1.9], "Hf36": [8.86, 1.77, 7.49], "O37": [9.81, 5.15, 2.73], "O43": [3.69, 9.23, 9.37], "O45": [1.62, 3.66, 8.99], "O47": [5.02, 1.29, 5.59], "O48": [6.94, 5.11, 8.97], "O51": [0.41, 3.37, 5.65], "O52": [7.58, 2.49, 8.92], "O54": [3.04, 4.27, 5.75], "O57": [8.77, 3.64, 0.51], "O58": [6.59, 10.64, 8.54], "O59": [3.82, 3.37, 2.74], "O61": [6.14, 1.46, 3.14], "O64": [10.76, 7.41, 1.88], "O66": [4.32, 10.28, 7.32], "O67": [7.31, 2.86, 6.21], "O68": [8.57, 6.25, 0.56], "O71": [13.86, 1.37, 2.22], "O72": [8.7, 2.74, 2.76], "O74": [9.34, 3.8, 7.46], "O75": [4.63, 10.48, 3.17], "O76": [1.08, 5.04, 3.65], "O78": [3.33, 5.58, 10.2], "O82": [4.85, 4.1, 7.35], "O83": [10.18, 2.55, 9.58], "O84": [2.01, 4.63, 1.23], "O85": [5.04, 3.39, 10.78], "O86": [4.69, 1.76, 8.36], "O87": [10.26, 9.08, 3.67], "O88": [9.68, 2.0, 5.24], "O89": [2.56, 1.82, 4.96], "O92": [0.55, 10.8, 4.78], "O93": [10.09, 9.38, -0.01], "O94": [1.15, 7.0, 0.26], "O97": [11.41, 7.29, 5.1], "O98": [12.08, 2.34, 11.17], "O100": [10.25, 9.34, 6.45], "O101": [-0.11, 2.53, 2.9], "O103": [2.79, 0.91, 10.21], "O106": [0.57, -0.23, 9.88]}}, {"charge": "−1", "unpaired_electrons": 1, "carriers": "on or beside the defect", "lowest_of_the_charges_tried_at_fermi_levels": "above 4.55 eV and below 4.90 eV", "formation_energy_in_hse06_ev": 10.26, "formation_energy_in_r2scan_ev": 9.67, "correction_included_in_hse06_ev": 0.12, "O_atoms_that_moved_over_1.2_angstrom_and_may_have_moved_the_defect": 1, "atoms_with_most_spin": [{"atom": "Hf13", "spin": 0.28, "from_where_the_vacancy_was_made_angstrom": 2.1, "bonds": "O at 2.04, O at 2.07, O at 2.12, O at 2.21, O at 2.34, O at 2.43 Å"}, {"atom": "Hf24", "spin": 0.21, "from_where_the_vacancy_was_made_angstrom": 4.5, "bonds": "O at 1.99, O at 2.03, O at 2.09, O at 2.14, O at 2.34, O at 2.50 Å"}, {"atom": "Hf16", "spin": 0.11, "from_where_the_vacancy_was_made_angstrom": 3.7, "bonds": "O at 2.02, O at 2.05, O at 2.06, O at 2.12, O at 2.16, O at 2.22, O at 2.81 Å"}], "unpaired_electrons_tried_in_either_method": [1], "starts": {"HSE06": 1, "r²SCAN": 35}, "largest_force_ev_per_angstrom": 0.037, "relaxed_positions_of_atoms_that_moved_over_0.15_angstrom": {"Hf2": [10.28, 7.34, -0.1], "Hf5": [4.39, 5.77, 6.15], "Hf6": [0.92, 1.86, 9.26], "Hf9": [4.12, 1.46, 3.66], "Hf12": [1.31, 5.55, 9.39], "Hf13": [7.69, 2.06, 4.39], "Hf14": [5.8, 3.37, 8.98], "Hf16": [10.17, 3.7, 4.18], "Hf18": [8.92, 4.36, 9.41], "Hf19": [6.55, 10.44, 2.44], "Hf21": [1.74, 3.04, 2.38], "Hf23": [1.26, 5.28, 5.72], "Hf28": [1.81, -0.01, 0.95], "Hf29": [3.67, 2.45, 6.67], "Hf30": [4.42, 0.03, 9.42], "Hf31": [0.68, 1.4, 5.92], "Hf35": [9.9, 10.09, 1.9], "Hf36": [8.85, 1.78, 7.47], "O37": [9.76, 5.12, 2.76], "O43": [3.67, 9.24, 9.37], "O45": [1.61, 3.66, 8.99], "O47": [5.01, 1.31, 5.59], "O48": [6.93, 5.11, 8.96], "O49": [7.97, 9.21, 1.47], "O51": [0.42, 3.38, 5.69], "O52": [7.58, 2.48, 8.94], "O54": [3.03, 4.28, 5.75], "O57": [8.72, 3.66, 0.56], "O58": [6.57, 10.69, 8.53], "O59": [3.81, 3.36, 2.73], "O61": [6.12, 1.41, 3.11], "O64": [10.78, 7.36, 1.89], "O66": [4.31, 10.29, 7.33], "O67": [7.31, 2.86, 6.25], "O68": [8.59, 6.31, 0.49], "O70": [6.14, 10.75, 0.37], "O71": [13.87, 1.36, 2.21], "O72": [8.77, 2.71, 2.77], "O75": [4.61, 10.46, 3.18], "O76": [1.08, 5.03, 3.66], "O78": [3.32, 5.58, 10.2], "O82": [4.85, 4.11, 7.34], "O84": [2.01, 4.63, 1.23], "O85": [5.02, 3.38, 10.76], "O86": [4.67, 1.78, 8.36], "O87": [10.26, 9.09, 3.65], "O88": [9.71, 1.95, 5.28], "O89": [2.55, 1.83, 4.95], "O92": [0.58, 10.8, 4.77], "O93": [10.06, 9.37, 0.0], "O94": [1.17, 7.01, 0.26], "O97": [11.41, 7.3, 5.09], "O98": [12.07, 2.34, 11.18], "O100": [10.25, 9.36, 6.44], "O101": [-0.09, 2.52, 2.94], "O102": [7.62, 8.29, 9.66], "O103": [2.78, 0.92, 10.21], "O106": [0.56, -0.23, 9.88], "O107": [6.48, 5.94, 5.87]}}, {"charge": "−2", "unpaired_electrons": 0, "carriers": "on or beside the defect", "lowest_of_the_charges_tried_at_fermi_levels": "above 4.90 eV", "formation_energy_in_hse06_ev": 15.16, "formation_energy_in_r2scan_ev": 13.77, "correction_included_in_hse06_ev": 0.4, "O_atoms_that_moved_over_1.2_angstrom_and_may_have_moved_the_defect": 1, "shortest_new_or_shortened_unbridged_contacts_between_the_films_cations": ["Hf10–Hf24 at 3.82 Å"], "unpaired_electrons_tried_in_either_method": [0], "starts": {"HSE06": 1, "r²SCAN": 31}, "largest_force_ev_per_angstrom": 0.028, "relaxed_positions_of_atoms_that_moved_over_0.15_angstrom": {"Hf2": [10.35, 7.36, -0.12], "Hf5": [4.4, 5.78, 6.13], "Hf6": [0.9, 1.86, 9.26], "Hf9": [4.12, 1.48, 3.65], "Hf11": [7.85, 10.32, 10.03], "Hf12": [1.33, 5.54, 9.38], "Hf13": [7.65, 2.14, 4.39], "Hf14": [5.79, 3.38, 8.98], "Hf16": [10.16, 3.7, 4.2], "Hf17": [-0.33, 9.84, 8.5], "Hf19": [6.53, 10.44, 2.43], "Hf21": [1.72, 3.05, 2.37], "Hf23": [1.26, 5.29, 5.71], "Hf24": [7.84, 4.55, 2.32], "Hf27": [10.08, 2.2, 1.0], "Hf28": [1.79, 0.0, 0.95], "Hf29": [3.65, 2.47, 6.66], "Hf30": [4.39, 0.05, 9.41], "Hf31": [0.65, 1.4, 5.91], "Hf35": [9.87, 10.12, 1.88], "O37": [9.71, 5.12, 2.79], "O43": [3.64, 9.26, 9.38], "O45": [1.63, 3.65, 8.97], "O47": [5.0, 1.32, 5.58], "O48": [6.9, 5.13, 8.95], "O49": [7.95, 9.22, 1.43], "O51": [0.43, 3.4, 5.71], "O54": [3.02, 4.29, 5.74], "O57": [8.7, 3.72, 0.6], "O58": [6.56, 10.78, 8.51], "O59": [3.79, 3.37, 2.71], "O60": [8.55, 6.44, 7.62], "O61": [6.1, 1.39, 3.1], "O64": [10.79, 7.31, 1.89], "O65": [8.76, 0.68, 0.74], "O66": [4.31, 10.3, 7.33], "O67": [7.31, 2.85, 6.31], "O68": [8.62, 6.41, 0.3], "O69": [6.16, 5.49, 1.57], "O70": [6.11, 10.78, 0.35], "O71": [13.87, 1.37, 2.2], "O72": [8.78, 2.69, 2.8], "O75": [4.59, 10.47, 3.19], "O76": [1.08, 5.02, 3.65], "O78": [3.32, 5.58, 10.2], "O80": [-0.51, 5.29, -0.73], "O82": [4.84, 4.12, 7.33], "O84": [1.99, 4.63, 1.21], "O85": [5.01, 3.39, 10.75], "O86": [4.63, 1.81, 8.35], "O87": [10.25, 9.09, 3.62], "O88": [9.73, 1.94, 5.31], "O89": [2.54, 1.84, 4.94], "O92": [0.6, 10.8, 4.75], "O93": [10.02, 9.36, -0.01], "O94": [1.22, 7.03, 0.26], "O95": [5.3, 7.38, 10.39], "O97": [11.41, 7.3, 5.07], "O98": [12.05, 2.35, 11.18], "O100": [10.26, 9.37, 6.41], "O101": [-0.09, 2.51, 2.94], "O102": [7.48, 8.39, 9.57], "O103": [2.75, 0.93, 10.21], "O106": [0.54, -0.23, 9.88], "O107": [6.51, 6.04, 5.99]}}]}